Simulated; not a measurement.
{"formula": "NiSnF6", "space_group": "C2/m", "property": "magnetic ground state among collinear orders", "method": {"name": "r²SCAN+U (U = 2.4 eV on Ni)", "program": "dft", "known_error": "On oxides and halides with a U in our tests, it told rightly whether a magnet has a net moment or is an antiferromagnet in 158 of 184, missed measured ordered moments by 0.3 μB on average, and gave an order to 10 of 11 that really have none. Its competing phases and elements may have used any of our builds. Put on one zero, their energies agreed within 0.13 meV per atom in nine of ten, but about one magnetic run in fifty ended in another state."}, "notes": ["The moments are spins alone, and a site's is that within a sphere whose radius is about 0.4 of its atom's shortest bond.", "The values with spin–orbit coupling rest on a further run, with no atom moved and the spins started along c. All the others leave it out.", "In our tests on five chlorides and bromides, the gap in r²SCAN with a U was up to 1.5 eV too narrow. We have tested no fluoride, whose gap may be several eV too narrow."], "caution": "Some of these results are doubtful; see the notes after them.", "structure": {"cell": {"a": 9.22, "b": 5.598, "c": 5.304, "beta": 125.11}, "sites": [["Ni", "2a", 0, 0, 0], ["Sn", "2d", 0, 0.5, 0.5], ["F", "4i", 0.2523, 0, 0.1313], ["F", "8j", 0.0603, 0.2518, 0.3119]], "relaxed_in": "r²SCAN+U (U = 2.4 eV on Ni)", "starting_structure": "a calculated one from the Alexandria database"}, "values": {"magnetic_order": "antiferromagnetic", "kind_of_order_is_decided_in_this_method": true, "net_moment_μB_per_formula_unit": 0.0, "site_moments_μB": {"Ni": [1.76, -1.76]}, "with_spin_orbit": {"sizes_of_spin_moments_μB": {"Ni": 1.76}}, "without_it_on_the_same_k_points": {"sizes_of_spin_moments_μB": {"Ni": 1.76}}, "list_of_orders": [{"order": "the ground state's order (spins opposed in all of the Ni–Ni pairs at 5.30 Å, half at 5.39 Å and all at 5.60 Å)", "energy_meV_per_magnetic_atom": -2.9}, {"order": "spins opposed in none of the Ni–Ni pairs at 5.30 Å, half at 5.39 Å and all at 5.60 Å", "energy_meV_per_magnetic_atom": -2.1}, {"order": "spins opposed in none of the Ni–Ni pairs at 5.30 Å, all at 5.39 Å and none at 5.60 Å", "energy_meV_per_magnetic_atom": -1.9}, {"order": "spins opposed in all of the Ni–Ni pairs at 5.30 Å, half at 5.39 Å and none at 5.60 Å", "energy_meV_per_magnetic_atom": -1.6}, {"order": "parallel spins", "energy_meV_per_magnetic_atom": 0}]}, "ground_state": {"method": "r²SCAN+U", "program": "dft", "energy_above_hull_meV_per_atom": 12}, "notes_on_the_results": {"notes": ["By their coarse meshes of k-points, the list's energies can be several meV off.", "The crystal lies 12 meV per atom above another structure of this formula, one from the Materials Project in space group R-3.", "Spins are opposed in all of the Ni–Ni pairs at 5.30 Å and in half at 5.39 Å. The spins form alternating (1 1 −1) layers, 3.9 Å apart.", "This is the lowest state found from 11 collinear starts. The list's distances and energies, per Ni, are from rougher runs with fewer k-points, on the structure relaxed from parallel spins. With the full k-points, and relaxed only where that promised a gain, this state lies 2.9 meV per Ni below parallel spins. Relaxing this order promised next to no gain, so its structure is the one to which the parallel start relaxed. The list leaves out the state without moments, which lies at +3030."]}}